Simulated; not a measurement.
{"formula": "Ac4Bi2N2S", "space_group": "C2/m", "property": "plasma frequency and Fermi velocity", "method": {"name": "r²SCAN+rVV10", "program": "The DFT code and BoltzTraP2 26.3.1", "known_error": "In our tests on 28 metals, its plasma frequencies missed the measured ones by 13% in the median and were mostly too high, most of all in the magnets Fe and FeSn, at 1.7 and 2.6 times the measured."}, "notes": ["BoltzTraP2 interpolated the bands from 1504 irreducible k-points. The sums over the Fermi surface are at 300 K, without spin–orbit coupling. The plasma frequency is Drude's, unscreened. All electrons are taken to have one mean free path λ, which isn't calculated. Correlations that make electrons heavier are left out."], "caution": "Some of these results are doubtful; see the notes after them.", "structure": {"cell": {"a": 15.419, "b": 4.548, "c": 8.316, "beta": 110.47}, "sites": [["Bi", "4i", 0.1087, 0, 0.5435], ["Ac", "4i", 0.2142, 0, 0.1491], ["Ac", "4i", 0.4777, 0, 0.2193], ["N", "4i", 0.328, 0, 0.0038], ["S", "2a", 0, 0, 0]], "relaxed_in": "r²SCAN+rVV10", "starting_structure": "a calculated one from the Alexandria database"}, "values": {"plasma_frequency_eV": 1.17, "rms_fermi_velocity_1e5_m_per_s": 3.05, "resistivity_times_mean_free_path_1e-16_ohm_m2": 120, "lowest_plasma_frequency_eV": 0.57, "highest_plasma_frequency_eV": 1.4, "resistivity_times_mean_free_path_along_best_axis_1e-16_ohm_m2": 89.3, "resistivity_times_mean_free_path_along_worst_axis_1e-16_ohm_m2": 383}, "ground_state": {"method": "r²SCAN+rVV10", "program": "dft", "energy_above_hull_meV_per_atom": 17, "magnetic_order": "none"}, "notes_on_the_results": {"notes": ["The plasma frequency is 1.40 eV along b, 1.34 at 7° from a and 0.57 at 7° from the normal to the ab plane, with a root mean square of 1.17. On their own k-mesh, these sums have 0.17 states per eV and atom at the Fermi level.", "The resistivity times λ is 89.3 × 10⁻¹⁶ Ω m² along b, 90.0 at 10° from a and 383 at 10° from the normal to the ab plane, with a harmonic mean of 120.", "In this method it has few carriers, whose number rests on a slight overlap of the bands, so these figures are only rough.", "The remaining notes are on the crystal's structure and ground state.", "The ground state's bands, in r²SCAN+rVV10, touch or overlap only slightly, and that functional can close a real gap."]}, "run_times": {"this_property": ["r²SCAN+rVV10 single point with band energies, 7 runs (9 atoms, 200 k-points): from 34 s (bands at 239 k-points) to 3.5 min (bands at 1,504 k-points) on 16 vCPUs (Intel Xeon), summing to 8.3 min.", "BoltzTraP2, band interpolation and Boltzmann transport, 4 runs (9 atoms, 3 bands): from 3 s (86 irreducible k-points) to 8 s (1,504 irreducible k-points) on 4 vCPUs (AMD EPYC), summing to 17 s.", "Together these used 2.2 vCPU-hours."]}}